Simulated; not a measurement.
{"formula": "SrPdF6", "space_group": "R-3", "property": "Seebeck coefficient against doping and temperature", "of": {"carriers": "electrons"}, "method": {"name": "Boltzmann equation at a constant relaxation time, on r²SCAN's bands with spin–orbit coupling", "program": "The DFT code and BoltzTraP2 26.3.1", "known_error": "In our only tests with gaps over 1 eV in r²SCAN, on three oxides and TiCoSb, whose gaps reach 2.2 eV, it fell short of all 14 measured coefficients, typically by a third."}, "notes": ["BoltzTraP2 interpolated the bands from 60 k-points that symmetry leaves distinct, and misses further points near the edges by about 1 meV.", "Each mass is that of one parabolic band with as many electrons and the same conductivity or Seebeck coefficient.", "The values without an axis are for grains of all orientations side by side.", "While one sign of carrier conducts, the coefficient depends on how the relaxation time changes with energy, and not on its length. The second set of values has scattering in proportion to the density of states, which in doped crystals missed measurements by more, nearly always falling short, and sometimes had the wrong sign.", "Doping only moves the Fermi level in the static crystal's bands, which is crude at 10²¹ per cm³. Phonon drag and polarons are left out, and whether the crystal can be so doped or so heated isn't calculated.", "The remaining notes are on the crystal's structure and ground state.", "In our tests on compounds of Rh, Ir, Pd, Pt or Au with oxygen or a halogen, the gap in r²SCAN was typically 30 to 50% narrower than HSE06's, which may itself be too wide."], "caution": "Some of these results are doubtful; see the notes after them.", "structure": {"cell": {"a": 5.281, "c": 15.099}, "sites": [["Sr", "3a", 0, 0, 0], ["Pd", "3b", 0, 0, 0.5], ["F", "18f", 0.0352, 0.3088, 0.4254]], "relaxed_in": "r²SCAN", "starting_structure": "a calculated one, made by putting other elements into a structure from the Materials Project or the Crystallography Open Database and relaxing it with the learned potential PET-OMat"}, "values": {"net_doping_per_cm3": [1e+18, 1e+19, 1e+20, 1e+21], "seebeck_coefficient_microvolt_per_K": {"300 K": [-779, -580, -383, -191], "600 K": [-842, -643, -445, -246], "900 K": [-864, -666, -467, -268]}, "seebeck_coefficient_with_scattering_by_density_of_states_microvolt_per_K": {"300 K": [-712, -514, -316, -129], "600 K": [-797, -599, -400, -203], "900 K": [-834, -635, -437, -238]}, "seebeck_coefficient_by_axis_microvolt_per_K": {"a": {"300 K": [-776, -578, -380, -188], "600 K": [-839, -641, -442, -244], "900 K": [-863, -664, -466, -266]}, "c": {"300 K": [-785, -586, -389, -198], "600 K": [-847, -648, -450, -252], "900 K": [-868, -669, -471, -271]}}, "conductivity_over_relaxation_time_1e18_per_ohm_m_s": {"300 K": [0.0049, 0.048, 0.48, 4.3], "600 K": [0.0026, 0.026, 0.26, 2.4], "900 K": [0.0017, 0.017, 0.17, 1.6]}, "conductivity_over_relaxation_time_by_axis_1e18_per_ohm_m_s": {"a": {"300 K": [0.0052, 0.052, 0.51, 4.6], "600 K": [0.0027, 0.027, 0.27, 2.5], "900 K": [0.0017, 0.017, 0.17, 1.6]}, "c": {"300 K": [0.0042, 0.042, 0.42, 3.8], "600 K": [0.0023, 0.023, 0.23, 2.2], "900 K": [0.0016, 0.015, 0.15, 1.5]}}, "fermi_level_above_the_conduction_band_bottom_eV": {"300 K": [-0.18, -0.12, -0.06, 0.01], "600 K": [-0.42, -0.3, -0.18, -0.06], "900 K": [-0.68, -0.5, -0.32, -0.14]}, "conductivity_mass_in_electron_masses": {"300 K": [5.8, 5.8, 5.9, 6.5], "600 K": [11, 11, 11, 12], "900 K": [17, 17, 17, 18]}, "seebeck_mass_in_electron_masses": {"300 K": [9.1, 9.1, 9.1, 8.9], "600 K": [7.4, 7.4, 7.4, 7.1], "900 K": [5.9, 5.9, 5.9, 5.6]}, "highest_power_factor_over_relaxation_time_1e10_W_per_m_K2_s": {"300 K": 16, "600 K": 15, "900 K": 11}, "doping_at_that_power_factor_per_cm3": {"300 K": 1e+21, "600 K": 1e+21, "900 K": 1e+21}, "seebeck_coefficient_at_that_power_factor_microvolt_per_K": {"300 K": -191, "600 K": -246, "900 K": -268}, "gap_of_these_bands_eV": 2.69}, "ground_state": {"method": "r²SCAN", "program": "dft", "energy_above_hull_meV_per_atom": 37, "magnetic_order": "none"}, "notes_on_the_results": {"notes": ["The electrons are so heavy that they may hop rather than move in bands, which the calculation assumes.", "The bands have a gap of 2.69 eV, against a gap of 2.72 eV without spin–orbit coupling.", "Within 0.3 eV of their bottom, the conduction bands have minima at the zone-boundary point k = (0, 0.5, 1) (3 valleys), at Γ (one valley, 0.10 eV higher) and at a point near k = (0.63, −0.42, 0.8) (6 valleys, 0.14 eV higher). Here k is in the reciprocal axes of the conventional cell. Valleys with a barrier of under 15 meV between them count as one.", "The highest power factor is sought among the dopings of 10¹⁷ to 10²¹ per cm³ that give the coefficient the carriers' own sign, and leave the Fermi level within 0.5 eV of the gap. At 300, 600 and 900 K it is still rising at one of those limits.", "The remaining notes are on the crystal's structure and ground state.", "The crystal lies 37 meV per atom above another structure of this formula, one built by analogy with a form of BaIrF₆, in space group R-3 too but with its atoms arranged differently."]}, "run_times": {"this_property": ["r²SCAN+SOC single point with band energies, 2 runs (8 atoms, 98 k-points): 12 s (bands at 40 k-points) and 13 s (bands at 60 k-points) on 16 vCPUs (Intel Xeon).", "BoltzTraP2, band interpolation and Boltzmann transport (8 atoms, 5 bands, 60 irreducible k-points): 6 s on 4 vCPUs (AMD EPYC).", "BoltzTraP2, band interpolation and search for valleys (8 atoms, 5 bands, 60 irreducible k-points): 3 s on 4 vCPUs (AMD EPYC).", "Together these used 7.3 vCPU-minutes."]}}